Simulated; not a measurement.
{"formula": "CoCO3", "space_group": "R-3c", "property": "the thermal expansion, the Grüneisen parameter, and the volume and bulk modulus when warm", "method": {"name": "quasi-harmonic phonons, starting from the crystal as relaxed in r²SCAN+U (U = 2.3 eV on Co)", "program": "The DFT code; the learned potential PET-OMat", "settings": {"functional": "PBEsol", "axes": false}, "run_in": "PBEsol", "by_quantity": ["bulk modulus: PBEsol, Reuss's bound at 300 K, on the crystal relaxed again in that", "Grüneisen parameter: PBEsol, quasi-harmonic to first order, at 300 K, on the crystal relaxed again in that", "heat capacity: PBEsol, quasi-harmonic to first order, at constant pressure, with the electrons' part, if any, at 300 K, on the crystal relaxed again in that", "linear thermal expansion: PBEsol, quasi-harmonic to first order, at 300 K, on the crystal relaxed again in that; a mean over directions", "mean linear thermal expansion: PBEsol, quasi-harmonic to first order, on the crystal relaxed again in that; a mean over directions"], "in_general": "Phonons at a few wavevectors are calculated with the crystal pulled and pushed, after relaxing it in the chosen functional. Grüneisen's relation gives the expansion, at the volume of 0 K. Further anharmonicity and magnetic disorder are left out. For 50 simple crystals at 300 K, PBEsol and r²SCAN were typically 5–10% off measurement, and one time in ten a quarter off (Adachi, 2009; Corruccini and Gniewek, 1961; others). The DFT code gives the forces and stresses. Our own scripts take the compliance and the phonons by finite differences, and sum over the modes. Learned potentials, on structures that they relaxed, usually guide the choice of wavevectors and swelling.", "caveats": ["Learned potentials only chose its wavevectors and screened its stability.", "This first-order formula was chosen here over the full quasi-harmonic one because it matched measured expansions better, and this crystal may have been among those compared."]}, "values": {"mean_linear_thermal_expansion_at_300_K_by_PBEsol_in_10⁻⁶/K": 10.8, "mean_linear_thermal_expansion_from_300_to_1000_K_by_PBEsol_in_10⁻⁶/K": 12.0, "mean_Grüneisen_parameter_at_300_K_by_PBEsol": 1.29, "thermal_pressure_coefficient_at_300_K_by_PBEsol_in_MPa/K": 3.9, "Reuss_bulk_modulus_at_300_K_by_PBEsol_in_GPa": "118.3 (and 124.8 at 0 K without vibrations)", "heat_capacity_at_constant_pressure_at_300_K_by_PBEsol_in_J/(K·mol_of_atoms)": 16.7, "volume_at_300_K_with_vibrations_by_PBEsol_in_Å³_per_atom": "9.16 (and 9.03 without them)", "mean_linear_thermal_expansion_at_300_K_in_the_full_quasi-harmonic_approximation_by_PBEsol_in_10⁻⁶/K": 11.3, "share_of_the_positive_part_of_the_expansion_at_300_K_that_modes_with_a_negative_Grüneisen_parameter_cancel_by_PBEsol_in_%": 1}, "structure": {"cell": {"a": 4.673, "c": 14.861}, "sites": [["Co", "6b", 0, 0, 0], ["C", "6a", 0, 0, 0.25], ["O", "18e", 0.275, 0, 0.25]], "relaxed_in": "r²SCAN+U (U = 2.3 eV on Co)", "starting_structure": "a measured one from the Crystallography Open Database"}, "notes_on_the_results": {"notes": ["Thermal expansion, quasi-harmonic to first order, in the DFT code with PBEsol, after relaxing the crystal again in that method, to 9.03 Å³ per atom. Its largest moment there is 2.43 μB, where r²SCAN+U gave 2.64. The phonons are frozen waves at one special wavevector, in a supercell of 20 atoms, with the crystal pulled and pushed by up to 0.8%. The wavevectors were chosen by the learned potential PET-OMat, which gives 12.0 × 10⁻⁶/K for the mean coefficient, on a structure that the potential relaxed and DFT didn't. In our tests such a set typically missed a denser one's mean coefficient by 1%, and one time in ten by 4%.", "At 300 K the mean linear coefficient is 10.8 × 10⁻⁶/K. The mean coefficient is 4.5 at 100 K, 9.1 at 200 K, 11.5 at 400 K, 11.9 at 500 K, 12.3 at 700 K, 12.4 at 1000 K and 12.3 at 1300 K, and averages 12.0 from 300 to 1000 K. The modes and the stiffness are kept as at 0 K, so a real crystal's coefficient usually rises further when hot.", "At 300 K the coefficient is the mean Grüneisen parameter, 1.29, times the heat capacity, 3.02 J/(K cm³), over three times the bulk modulus, 120.7 GPa by Reuss's bound, all at the volume that zero-point motion gives at 0 K. The first two multiply to the thermal pressure coefficient, by which the pressure rises at fixed volume: 3.90 MPa/K. The full quasi-harmonic approximation, which lets the crystal soften as it swells and here, as a simplification, takes each frequency as a straight line in the strain, gives 11.3 × 10⁻⁶/K, which is no surer.", "The lowest third of the modes, at 190 cm⁻¹ on average and with 48% of their kinetic energy on Co, have a Grüneisen parameter of 1.35, and add 5.3 × 10⁻⁶/K to the mean coefficient. For the middle third (387 cm⁻¹, 82% on O) those are 1.76 and 5.6, and for the highest (1059 cm⁻¹, 53% on O) 0.15 and 0.1. In our test, a finer set of wavevectors typically moved such a parameter by under 0.1, but by up to 0.4, and a frequency by up to 6%. The electrons add −0.2 × 10⁻⁶/K to the mean coefficient. Modes with a negative Grüneisen parameter cancel under 1% of what the rest adds.", "Zero-point motion changes the static crystal's volume by +0.95%, and warming to 300 K by a further +0.56%, which makes 9.16 Å³ per atom. That takes the bulk modulus from the static crystal's 124.8 GPa to 118.3. The heat capacity at 300 K is 16.5 J/(K·mol of atoms) at constant volume, and 16.7 at constant pressure. Of each, 0.7 is the electrons'.", "The calculated modes' frequencies follow, in cm⁻¹ at the volume of 0 K, with each one's Grüneisen parameter under an even pressure in brackets. At q = (0, 1/2, 1): 137 (0.70), 138 (1.35), 162 (0.97), 168 (1.34), 174 (1.19), 195 (1.76), 220 (1.85), 223 (1.26), 240 (1.63), 248 (1.52), 265 (1.50), 275 (2.14), 303 (1.58), 317 (1.56), 324 (1.97), 325 (2.43), 337 (2.15), 363 (2.28), 673 (0.30), 691 (0.37), 698 (0.38), 702 (0.38), 787 (−0.27), 793 (−0.25), 1048 (0.24), 1051 (0.26), 1334 (0.34), 1381 (0.32), 1387 (0.33), 1405 (0.35). Here q is in the reciprocal axes of the conventional cell.", "In DFT the crystal is stable at the wavevectors that were calculated, near the volume that zero-point motion gives it, and hasn't been tested elsewhere. The electrons are smeared by 0.25 eV, which can hide an instability that comes from states near the Fermi level. The crystal is stable throughout the zone in the learned potential PET-OMat, on a structure that the potential relaxed and DFT didn't. Left out are defects, melting and other changes of phase, and any anharmonicity beyond the modes' shift with strain. The spins keep their order at 0 K, so what its loss does to the volume, which makes Invar and other magnets shrink, is left out too."], "on_the_method": {"caveats": ["The wavevectors were chosen by the learned potential PET-OMat, which gives 12.0 × 10⁻⁶/K for the mean coefficient, on a structure that the potential relaxed and DFT didn't. In our tests such a set typically missed a denser one's mean coefficient by 1%, and one time in ten by 4%.", "For the middle third (387 cm⁻¹, 82% on O) those are 1.76 and 5.6, and for the highest (1059 cm⁻¹, 53% on O) 0.15 and 0.1. In our test, a finer set of wavevectors typically moved such a parameter by under 0.1, but by up to 0.4, and a frequency by up to 6%."]}}, "run_times": {"this_calculation": ["PBEsol single point, 13 runs (10 atoms, spin-polarised): from 7 s (100 k-points) to 59 s (675 k-points) on 4 vCPUs, summing to 7.8 min.", "PBEsol single point, 20 runs (20 atoms, 144 k-points, spin-polarised): 29 to 72 s each on 16 vCPUs, summing to 13 min.", "PBEsol relaxation (10 atoms, 200 k-points, spin-polarised, 5 steps): 7 s on 16 vCPUs (AMD EPYC).", "The learned potential PET-OMat, relaxation, and quasi-harmonic phonons in supercells (10-atom unit cell): 52 s on 4 vCPUs (AMD EPYC).", "Together these used 4.0 vCPU-hours."]}}